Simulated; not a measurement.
{"formula": "LaGa3(BO3)4", "space_group": "R32", "property": "Pockels effect", "method": {"name": "r²SCAN perturbation theory for χ⁽²⁾, the Raman tensors, the Born charges and the vibrations at Γ, in a clamped cell at 0 K and at low optical frequency", "program": "The DFT code, with our own scripts for combining those by Veithen, Gonze and Ghosez's formula", "known_error": "The error of these figures isn't known, since our tests against measurement counted no such run."}, "notes": ["A direction in square brackets is a lattice vector's.", "The remaining notes are on the crystal's structure and ground state.", "The gap in r²SCAN is typically 20 to 30% too narrow, by our tests."], "structure": {"cell": {"a": 9.532, "c": 7.557}, "sites": [["La", "3a", 0, 0, 0], ["Ga", "9d", 0.553, 0, 0], ["B", "3b", 0, 0, 0.5], ["B", "9e", 0.4433, 0, 0.5], ["O", "9e", 0.5891, 0, 0.5], ["O", "9e", 0.8544, 0, 0.5], ["O", "18f", 0.0289, 0.2179, 0.1903]], "relaxed_in": "r²SCAN", "starting_structure": "a calculated one from the Alexandria database"}, "values": {"largest_r_pm_per_V": null, "largest_n3r_pm_per_V": null, "largest_n3r_over_the_permittivity_along_the_field_pm_per_V": null}, "ground_state": {"method": "r²SCAN", "program": "dft", "energy_above_hull_meV_per_atom": 12, "magnetic_order": "none"}, "notes_on_the_results": {"notes": ["This run failed a check, so its figures are only in these notes, as calculated, and aren't given as values. A polar vibration, at 17 cm⁻¹, is too near zero to tell whether the crystal would distort, since for such a vibration a real frequency under 23 cm⁻¹ can't be told from an imaginary one. That vibration's kinetic energy is 45% La, 37% O and 15% Ga.", "The electrons' response keeps r²SCAN's own gap, which is about 5.4 eV on its k-mesh, though a mesh can miss the band edges. The cell is clamped, as above its acoustic resonances, so the part that a piezoelectric strain adds is left out.", "r in pm/V, with its electrons' and its ions' parts in brackets, and x along a and z along c: r₁₁ = −0.91 (−0.60, −0.31), r₄₁ = +0.08 (0.00, +0.08), and symmetry gives the rest.", "The largest coefficient for any polarisation of the light and direction of the field is 0.92 pm/V, for light polarised at θ = 85° from z and φ = −30° from x, and a field along [110]. The clamped permittivity along that field is 11.6.", "Of that coefficient, taken as positive, the electrons give +0.60 pm/V and the ions +0.32. The ions' largest parts come from the vibrations at 329 cm⁻¹ (+0.30 pm/V, with its kinetic energy 78% on O and 13% on Ga), 88 cm⁻¹ (−0.12 pm/V, with 56% on La, 21% on O and 21% on Ga) and 254 cm⁻¹ (−0.10 pm/V, with 68% on O and 27% on Ga).", "The electrons' refractive index n at low frequency is 1.871 for light polarised across c and 1.784 along it. A field E changes the refractive index n by −n³rE/2.", "The product n³r reaches 6.03 pm/V, for about the same light and field as r.", "The ratio of n³r to the clamped permittivity along the field reaches 0.52 pm/V, for about the same light and field as r."]}, "run_times": {"this_property": ["r²SCAN DFPT Raman tensors and χ⁽²⁾ with their ground state (20 atoms, 3×3×3 k-mesh, further k-points of its own for the field's response): 33 s on 16 vCPUs (AMD EPYC).", "r²SCAN DFPT Γ-point phonons, permittivity and Born charges with their ground state (20 atoms, 54 k-points, further k-points of its own for the field's response): 39 s on 16 vCPUs (AMD EPYC).", "Together these used 19 vCPU-minutes."]}}